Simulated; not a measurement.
{"formula": "Li3Ba2US6", "space_group": "C2/m", "property": "refractive index and optical absorption", "method": {"name": "r²SCAN+rVV10 by independent particles, moved to HSE06's gap, without excitons, local fields, phonons or spin–orbit coupling", "program": "dft", "known_error": "We have no test on magnets, and in our tests on 54 other crystals with direct gaps over 1.2 eV, it missed the refractive index measured below the gap by 3% on average."}, "notes": ["In a magnet one shift for all transitions is crude, and those within an ion's own shell, which colour many such crystals, are missing. With uranium, spin–orbit coupling could lower the edge by anything from almost nothing to about 1.2 eV, and no value from this spectrum is corrected for that. If p, d or f levels of uranium form a band edge, spin–orbit coupling mixes them, which can brighten a weak or forbidden transition, though not one that parity forbids, and can shrink the spread between polarisations. r²SCAN+rVV10 misplaces the f levels of uranium, so the transitions from or to them are unreliable.", "Spin–orbit coupling, which is left out, splits a partly filled f shell, and may change the gap and this spectrum markedly.", "The onsets share the error of HSE06's gap. We have no test on such magnets, and in our tests on four magnetic dioxides of actinides HSE06 missed the measured gap by 0.3 eV on average.", "The remaining notes are on the crystal's structure and ground state.", "A partly filled 5f shell has several states in r²SCAN, and a calculation can end in one that is up to 0.1 eV per atom above the lowest, with another gap and another ranking of the magnetic orders.", "The ground state's moments on uranium are the spins alone, without the orbital moments that spin–orbit coupling brings. The real moments on uranium, and their order, may be quite different, or they may vanish.", "r²SCAN puts the filled 5f levels of uranium too high and the empty ones too low, so the real gap may be much wider than r²SCAN's.", "With spin–orbit coupling a gap in r²SCAN+rVV10 is usually too narrow, so it needn't be nearer the real one than the gap without.", "r²SCAN+rVV10 can choose the wrong magnetic order, or give one to a crystal that really has none."], "caution": "Some of these results are doubtful; see the notes after them.", "structure": {"cell": {"a": 7.198, "b": 13.659, "c": 6.373, "beta": 110.41}, "sites": [["Li", "2a", 0, 0, 0], ["Li", "4g", 0, 0.3918, 0], ["Ba", "4h", 0, 0.176, 0.5], ["U", "2d", 0, 0.5, 0.5], ["S", "4i", 0.2629, 0, 0.7315], ["S", "8j", 0.217, 0.3634, 0.7677]], "relaxed_in": "r²SCAN+rVV10", "starting_structure": "a calculated one from the Alexandria database"}, "values": {"refractive_index_at_long_wavelengths": 2.18, "electronic_permittivity": 4.77, "refractive_index_at_589_nm": 2.29, "refractive_index_at_589_nm_by_polarisation": {"at 45° from c": 2.27, "along b": 2.3, "at 24° from a": 2.3}, "birefringence_at_long_wavelengths": 0.037, "birefringence_at_589_nm": 0.036, "abbe_number": 14, "onset_of_direct_absorption_at_1_per_μm_eV": 3.41, "onset_above_band_gap_eV": 0.59, "onset_of_direct_absorption_at_10_per_μm_eV": 3.67, "direct_absorption_at_589_nm_per_μm": 0, "efficiency_of_an_ideal_solar_cell_0.5_μm_thick_by_direct_absorption_percent": 2.6}, "ground_state": {"method": "r²SCAN+rVV10", "program": "dft", "energy_above_hull_meV_per_atom": 65, "magnetic_order": "antiferromagnetic"}, "notes_on_the_results": {"notes": ["Every transition is moved up by 1.29 eV, which makes the least direct gap 2.82 eV, as in HSE06. That is also its band gap, to within 0.02 eV.", "The transition across r²SCAN+rVV10's least direct gap is forbidden or nearly so: its Kane energy 2|p|²/m is under 0.01 eV. The first transition at that point whose mean Kane energy is 1 eV or more lies 2.75 eV higher.", "Direct absorption that is under 1 per μm, but can still matter in a thick piece, begins at the least direct gap of 2.82 eV.", "Some polarisation reaches 1 per μm at 2.84 eV, but from 2.93 to 3.25 eV none does, and only at 3.47 eV do they all. The first polarisation lies along a and the last nearly perpendicular to the bc plane, 25° apart. In between, the strongest absorption falls back to 0.00 per μm, at 3.06 eV.", "Up to 10 eV, the mean ε₂, smoothed by 0.1 eV, has peaks of 3.6 at 4.0 eV, 5.6 at 6.2 eV and 6.1 at 9.2 eV.", "Sunlight (AM1.5G) offers 3.0 mA/cm² above the band gap of 2.81 eV, of which a film 500 nm thick on a mirror, with no reflection at its front, absorbs 1.1. With only the radiative loss of a perfect absorber with that gap, a film's efficiency would be 2.6%.", "A weaker band lies below the main absorption, and the onset at 1 per μm may be either's."]}, "run_times": {"this_property": ["HSE06 single point with band energies, 2 runs (24 atoms, 12 k-points, bands at 4 k-points, spin-polarised): 10 to 16 min each on 16 vCPUs (Intel Xeon).", "PBEsol+U single point, 2 runs (24 atoms, 9 k-points, spin-polarised): 31 to 59 s each on 4 vCPUs (Intel Xeon).", "PBEsol+U search for the lowest filling of the orbitals (24 atoms, 9 k-points, spin-polarised, light settings): 37 s on 4 vCPUs (Intel Xeon).", "r²SCAN+rVV10 single point with independent-particle optics, 2 runs (24 atoms, 80 k-points, spin-polarised): 2.6 min (1 k-point for the optics, 86 empty bands) and 42 min (152 empty bands, k·p interpolation between the k-points) on 16 vCPUs (Intel Xeon).", "Together these used 19 vCPU-hours."]}}